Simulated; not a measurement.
{"property": "capture of carriers at a defect's level", "host": "diamond", "formula": "C", "space_group": "Fd-3m", "defect": "Cu on a site of C", "symbol": "Cu_C", "level": "(+1/0)", "series": ["Capture at the levels of Cu_C in diamond", "Capture at the (+1/0) level of Cu_C in diamond, alone and with a neighbouring defect", "Capture at the (+1/0) level of defects on a site of C in diamond", "Capture at the (+1/0) level of Cu on a group-IV site, in several hosts"], "method": "Every value is calculated by DFT, and not measured, in our plane-wave PAW DFT code. Each is under its method's name: the screened hybrid HSE06; DD-r²SCAN, which is r²SCAN with a share of 1/ε∞ = 0.173 of unscreened exact exchange; the middle-range hybrid HISS; or plain r²SCAN, whose gap is too narrow. The cell has 216 sites, on r²SCAN's lattice, with a shifted 2×2×2 k-mesh and smooth cutoffs centred on 390 eV (HSE06 and HISS) and 450 eV (DD-r²SCAN and r²SCAN). Each charge's start came from a search of many sites, shapes and spins in r²SCAN and HSE06. HSE06 relaxed those starts. To find two states that a downhill path joins, one charge's structure is then given the other charge and relaxed. Each method relaxed both states at those spins, and followed each along the line through the minima, with closed shells kept unpolarised. Lower electronic states were searched for at both minima's structures, and not at the other points. The points take a looser SCF tolerance than the default, which moved a test's energy by under 0.2 meV. Where the carrier leaves its orbital on the defect, the difference of the two curves is extended as a straight line. Levels have Kumagai and Oba's correction (Phys. Rev. B 89, 195205), and count from that method's own band edges. Cross-sections follow Alkauskas, Yan and Van de Walle (Phys. Rev. B 90, 075202), on each method's anharmonic curves. All take HSE06's electron–phonon coupling with the bands within 26 meV of the edge, uncorrected for the cell's charge, and a point charge's Sommerfeld factor at HSE06's harmonic mean mass. That analysis is by our own code. There is no spin–orbit coupling, dispersion term, vibrational entropy or narrowing of the gap by vibrations.", "lab_check": {"result": "This kind missed most of the marks that were set before it was compared with measurements. Only its levels passed. The figures are HSE06's, mostly for Si, Ge and GaN, and no gate oxide or silicon nitride was checked.", "levels": "Passed in HSE06 and DD-r²SCAN, and missed in the other two. 55 of 57 were found, and missed by 0.13 eV on average (10% of the gap), and by up to 0.67. DD-r²SCAN's missed by 0.13, HISS's by 0.18 and r²SCAN's by 0.28. Differences within a host missed by 0.14 eV, which is 90% of their mean size, though those over 0.2 eV had the right sign in 93% of pairs. The only three in oxides (Ga₂O₃ and ZnO) were all about 0.4 eV too shallow (34 to 71% of their depth). HSE06's gaps of GaN and AlN are 8% too narrow, and the other hybrids' 5 to 16% too wide. Oxides' gaps may be further off.", "relaxation_energies": "Missed. 20 were too large by 0.17 eV on average (53% of the measured mean), as an offset and not a factor, and the other hybrids' were larger still. In GaN about 0.07 eV of that comes from how the measured ones are defined. Changes within a host were good to 28%, and those over 0.1 eV had the right sign in 96% of pairs. Ten phonon energies were 37% too low, largely as they leave out the ions beyond the cell.", "light": "Missed. All 16 energies were too low, by 0.45 eV on average (17%; DD-r²SCAN's missed by 12% and HISS's by 11%) and by up to 1.3 in ZnO, though changes over 0.2 eV within a host all had the right sign. Ten widths in GaN were within 11% on average, but their order was unreliable.", "cross_sections": "Missed badly. 30 of 44 got a value. The 16 that release under three times their relaxation energy were off by a median factor of 10, and by up to 10⁵. The other 14 were off by a median factor of about 6,000, and by up to 10¹⁰ or more, nearly all too low, as were all 7 at attractive centres.", "barriers": "Missed. The cross-sections' own had a value for only 11, which missed by 0.02 eV on average, or as much as their size. Of the 16 classical barriers on the curves, 8 were under 0.1 eV, and the rest were 0.12 to 2.3 eV. So a high barrier or a small cross-section here doesn't show that the real capture is slow."}, "known_error": "A random sample, of 69 levels of 25 defects, was repeated in HSE06 in a cell about twice as large, at one k-point. In gaps over 2 eV the levels moved by 0.3% of the gap on average, the relaxation energies by 1.5% of their mean and the barriers by 5% of theirs. In narrower gaps those were 1.3%, 7% and 27%, the last mostly in a few cases. Cross-sections typically moved under twofold, but at worst by over 10⁵ (in Ge). By the later, fuller set of those repeats, about one in nine distances between the minima, and one in seven Huang–Rhys factors, moved by 10% or more. Searching 26 crossings in all coordinates changed their barriers by about 20% of their mean, and lowered 5 by over 0.1 eV. In a small cell, VASP's HSE06 repeated 172 sums of the two relaxation energies to 0.3% of their mean in the wider gaps, and to 0.5% in the narrower. In one more it ended in another electronic state, and was 55% higher. A barrier that rests on an extended curve is rough. Searching 47 defects again, with three times the random moves, found a state that was over 0.1 eV lower at 5 of their 154 stable charges (3%), all in oxides.", "definitions": "Q is the mass-weighted distance along the straight line from the higher charge's minimum (x = 0) to the lower's (x = 1). A charge's relaxation energy is its energy at the other's structure above its own minimum. Its phonon energy is from the cell's curvature along Q about that minimum, and its Huang–Rhys factor counts the phonons in its relaxation. A barrier on the curves is the least classical energy at which the two states meet, with the carrier at its band's edge. Tunnelling or a crossing off the line can make a real activation energy far lower, and a repulsive centre's field adds to it. Marcus's is (released − λ)²/4λ, for the mean relaxation energy λ, where the two are within twofold. A capture is inverted if it releases more than the final charge's relaxation energy. Light's energies are vertical ones, between the level and that band's edge. They're given where they lie in the gap and both charges keep the carrier on the defect, and don't show that it glows. A width is at half height, for a Gaussian. It takes one vibration along the line for all those in the cell, and so is narrower than they would give wherever soft and stiff ones both take part. A cross-section is for direct capture by many phonons alone, into one final structure, and is the coefficient over √(3kT/m), with the density-of-states mass. It leaves out capture through excited or hydrogen-like states, other vibrations, Auger capture and light, so a real one can be far larger. The carrier is taken to be in its band, though many oxides trap holes by themselves. A host's atom between the sites, with an empty site beside it, has sometimes just swung aside by about 1 Å, with its bonds whole. A small v is a vacancy.", "notes_with_values_in_HSE06_unless_they_name_another_method": ["Some of these results are doubtful; see the notes after them."], "band_gap_eV": {"HSE06": 5.29, "DD-r²SCAN": 5.59, "HISS": 6.02, "r²SCAN": 4.36}, "level_above_valence_band_eV": {"HSE06": 0.83, "DD-r²SCAN": 0.92, "HISS": 0.98, "r²SCAN": 0.54}, "distance_between_the_minima_u½Å": {"HSE06": 0.85, "DD-r²SCAN": 0.84, "HISS": 0.92, "r²SCAN": 0.73}, "longest_move_of_an_atom_Å": {"HSE06": 0.09, "DD-r²SCAN": 0.09, "HISS": 0.1, "r²SCAN": 0.07}, "states": [{"charge": 1, "net_spin_μB": 2, "structure_in_HSE06": "One Cu lies on a 4-fold site of C, with 7 C at 1.79 to 2.47 Å.", "relaxation_energy_eV": {"HSE06": 0.17, "DD-r²SCAN": 0.17, "HISS": 0.19, "r²SCAN": 0.13}, "phonon_energy_meV": {"HSE06": 45, "DD-r²SCAN": 45, "HISS": 44, "r²SCAN": 47}, "Huang_Rhys_factor": {"HSE06": 3.8, "DD-r²SCAN": 3.8, "HISS": 4.4, "r²SCAN": 2.7}}, {"charge": 0, "net_spin_μB": 3, "structure_in_HSE06": "One Cu lies on a 4-fold site of C, with 4 C at 1.79 Å.", "relaxation_energy_eV": {"HSE06": 0.17, "DD-r²SCAN": 0.17, "HISS": 0.19, "r²SCAN": 0.15}, "phonon_energy_meV": {"HSE06": 45, "DD-r²SCAN": 46, "HISS": 44, "r²SCAN": 48}, "Huang_Rhys_factor": {"HSE06": 3.8, "DD-r²SCAN": 3.8, "HISS": 4.3, "r²SCAN": 3.0}}], "electron_capture": {"reaction": "Cu_C(+1) + e⁻ → Cu_C(0)", "centre": "attractive", "energy_released_eV": {"HSE06": 4.46, "DD-r²SCAN": 4.67, "HISS": 5.03, "r²SCAN": 3.82}, "barrier_on_the_curves_eV": {"HSE06": "over 2.5", "DD-r²SCAN": "over 2.5", "HISS": "over 2.5", "r²SCAN": "over 2.5"}, "Marcus's_barrier_eV": {"HSE06": "over 2.5", "DD-r²SCAN": "over 2.5", "HISS": "over 2.5", "r²SCAN": "over 2.5"}, "emitted_light_eV": {"HSE06": 4.29, "DD-r²SCAN": 4.49, "HISS": 4.85, "r²SCAN": 3.68}, "its_width_at_0_K_eV": {"HSE06": 0.2, "DD-r²SCAN": 0.2, "HISS": 0.21, "r²SCAN": 0.19}, "absorbed_light_that_frees_the_carrier_eV": {"HSE06": 4.63, "DD-r²SCAN": 4.84, "HISS": 5.23, "r²SCAN": 3.95}, "doubts_on_the_cross_section": "In HSE06 the capture releases over three times its relaxation energy, where one vibration gives far too little, and other routes usually take over. An attractive centre often captures much faster through its hydrogen-like states.", "direct_multiphonon_cross_section_at_300_K_cm²": {"HSE06": "under 1e-24", "DD-r²SCAN": "under 1e-24", "HISS": "under 1e-24", "r²SCAN": "under 1e-24"}, "in_HSE06": {"coupling_eV_per_u½Å": 0.043, "coupling_taken_at": "Cu_C(+1)", "Sommerfeld_factor_at_300_K": 17.0}}, "hole_capture": {"reaction": "Cu_C(0) + h⁺ → Cu_C(+1)", "centre": "neutral", "energy_released_eV": {"HSE06": 0.83, "DD-r²SCAN": 0.92, "HISS": 0.98, "r²SCAN": 0.54}, "barrier_rests_on_an_extended_curve_in": "HSE06, DD-r²SCAN, HISS and r²SCAN", "barrier_on_the_curves_eV": {"r²SCAN": "0.3 to 0.7, by where the extension begins"}, "Marcus's_barrier_eV": {"HSE06": 0.64, "DD-r²SCAN": 0.82, "HISS": 0.83, "r²SCAN": 0.29}, "emitted_light_eV": {"HSE06": 0.66, "DD-r²SCAN": 0.75, "HISS": 0.79, "r²SCAN": 0.41}, "its_width_at_0_K_eV": {"HSE06": 0.2, "DD-r²SCAN": 0.21, "HISS": 0.21}, "absorbed_light_that_frees_the_carrier_eV": {"HSE06": 1.0, "DD-r²SCAN": 1.09, "HISS": 1.17, "r²SCAN": 0.68}, "doubts_on_the_cross_section": "In HSE06 the capture releases over three times its relaxation energy, where one vibration gives far too little, and other routes usually take over.", "direct_multiphonon_cross_section_at_300_K_cm²": {"HSE06": 6.2e-20, "DD-r²SCAN": 5.2e-21, "HISS": 8.3e-22}, "its_range_among_the_hybrids_in_decades": 1.9, "in_HSE06": {"coupling_eV_per_u½Å": 0.041, "coupling_taken_at": "Cu_C(+1)", "Sommerfeld_factor_at_300_K": 1.0, "coefficient_at_300_K_cm³_per_s": 9.2e-13, "cross_section_cm²": {"150 K": 1.6e-20, "450 K": 2.9e-19}, "its_activation_energy_near_300_K_eV": 0.08}}, "agreement_between_methods": {"the_level_lies": {"in the gap's lower half": "HSE06, DD-r²SCAN, HISS and r²SCAN"}, "the_lower_barrier_on_the_curves_is": {"the hole's": "HSE06, DD-r²SCAN and HISS"}, "the_electron's_capture_is": {"inverted": "HSE06, DD-r²SCAN, HISS and r²SCAN"}, "the_hole's_capture_is": {"inverted": "HSE06, DD-r²SCAN, HISS and r²SCAN"}, "range_of_λ_among_the_hybrids_as_percent_of_its_mean": 10}, "atoms_in_HSE06": {"orbital_that_takes_the_carrier": "By Löwdin's projections at x = 0.5 and one k-point, which can make like atoms differ, it has 41% on C4 (mostly p) and 15% on Cu1 (mostly d), and 5% on the half of the atoms that is furthest from the defect.", "bonds_and_near_distances_that_change_most_Å_from_+1_to_0": ["C5–Cu1 2.471 → 2.557", "C6–Cu1 2.471 → 2.557", "C7–Cu1 2.471 → 2.557", "C4–Cu1 1.826 → 1.792", "C10–C8 1.558 → 1.534", "C9–C11 1.558 → 1.534"], "columns": "atom | place at x = 0, in Å from the defect's middle | move to x = 1, in Å | moments at x = 0 and 1, in μB", "nearest_atoms": ["Cu1 | 0.00 0.00 0.00 | 0.05 -0.05 -0.05 | 0.43 0.77", "C1 | 1.13 0.98 0.98 | -0.04 0.00 0.00 | 0.28 0.29", "C2 | -0.98 -1.13 0.98 | 0.00 0.04 0.00 | 0.28 0.29", "C3 | -0.98 0.98 -1.13 | 0.00 0.00 0.04 | 0.28 0.29", "C4 | 1.05 -1.05 -1.05 | 0.03 -0.03 -0.03 | -0.03 0.29", "C5 | 0.07 1.75 1.75 | 0.00 0.01 0.01 | 0.02 0.03", "C6 | -1.75 1.75 -0.07 | -0.01 0.01 0.00 | 0.02 0.03", "C7 | -1.75 -0.07 1.75 | -0.01 0.00 0.01 | 0.02 0.03", "C8 | 0.05 -1.84 -1.84 | 0.02 -0.02 -0.02 | 0.00 0.03", "C9 | 1.84 -1.84 -0.05 | 0.02 -0.02 -0.02 | 0.00 0.03", "C10 | 0.95 -2.74 -2.74 | -0.01 -0.01 -0.01 | -0.01 0.03", "C11 | 2.74 -2.74 -0.95 | 0.01 -0.01 0.01 | -0.01 0.03"]}, "curves_in_HSE06": {"columns": "x | Q in u½Å | the cell's energy in eV above its own minimum, of Cu_C(+1) | of Cu_C(0). Brackets mark a point that the curve leaves out, as one charge's electrons are changing their state there or before it, and a dash one that wasn't obtained.", "points": ["-3.85 | -3.28 | 2.602 | 3.732", "-2.83 | -2.41 | 1.402 | 2.366", "-1.86 | -1.58 | 0.602 | 1.343", "-0.90 | -0.77 | 0.141 | 0.608", "0.00 | 0.00 | 0.000 | 0.171", "0.25 | 0.21 | 0.011 | 0.097", "0.50 | 0.43 | 0.043 | 0.043", "0.75 | 0.64 | 0.096 | 0.011", "1.00 | 0.85 | 0.171 | 0.000", "1.90 | 1.62 | (0.270) | 0.144", "2.83 | 2.41 | – | 0.608", "3.75 | 3.20 | – | 1.407", "4.71 | 4.01 | – | 2.606"]}, "host_crystal": {"primitive_cell_Å": ["0.0000 1.7799 -1.7799", "-1.7799 -1.7799 0.0000", "0.0000 1.7799 1.7799"], "supercell_matrix": [[-3, 0, 3], [-3, 0, -3], [-3, -6, -3]], "nearest_image_Å": 10.7, "means_over_directions_in_r²SCAN": {"optical_permittivity": 5.78, "static_permittivity": 5.78}, "masses_of_one_band_and_valley_in_HSE06": {"electron": {"density_of_states": 0.48, "harmonic_mean": 0.37}, "hole": {"density_of_states": 0.61, "harmonic_mean": 0.33}}}, "notes_on_the_results": {"notes_with_values_in_HSE06_unless_they_name_another_method": ["In the search for starts Cu_C(+1) had another spin within 0.1 eV, so its spin is undecided.", "In r²SCAN the range of the hole's barrier includes an extension from a point at which two orbitals seem to mix, which tends to be too high.", "In r²SCAN the curves leave out one or more points at or between the minima, from where the energy or slope breaks from their trend, so barriers beyond that are less sure."]}, "run_times": ["HSE06 relaxation and search for lower electronic states in our DFT code, 3 runs (216 atoms): 25 to 40 s each on one H200.", "HSE06 in our DFT code: both charges' relaxations, the points of both curves, and the searches for lower electronic states (216 atoms): 226 s on one H200.", "HSE06 relaxation of the perfect supercell, and band edges in the primitive cell, in our DFT code (216 atoms): 9 s on one H200.", "HSE06 electron–phonon couplings with the band edges in our DFT code (216 atoms): 121 s on one H200.", "DD-r²SCAN in our DFT code: both charges' relaxations, the points of both curves, and the searches for lower electronic states (216 atoms): 286 s on one H200.", "DD-r²SCAN relaxation of the perfect supercell, and band edges in the primitive cell, in our DFT code (216 atoms): 23 s on one H200.", "HISS in our DFT code: both charges' relaxations, the points of both curves, and the searches for lower electronic states (216 atoms): 282 s on one H200.", "HISS relaxation of the perfect supercell, and band edges in the primitive cell, in our DFT code (216 atoms): 27 s on one H200.", "r²SCAN in our DFT code: both charges' relaxations, the points of both curves, and the searches for lower electronic states (216 atoms): 988 s on 32 vCPUs (AMD EPYC).", "r²SCAN relaxation of the perfect supercell, and band edges in the primitive cell, in our DFT code (216 atoms): 22 s on 32 vCPUs (AMD EPYC)."]}